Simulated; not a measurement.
{"formula": "TiCl2", "space_group": "P-3m1", "property": "relaxed structure and ground state", "method": {"name": "PBEsol", "program": "dft", "in_general": "The crystal is relaxed with density functional theory in a plane-wave PAW code, using PBEsol, a GGA functional, with spin. DFT starts from a learned potential's guess (PET-MAD or PET-OMat) where that lies near the starting structure, and from the starting structure too where the guess goes far. A few collinear magnetic orders are tried wherever a moment survives, and the relaxation keeps the starting symmetry unless such an order lowers it. All this is at 0 K, for perfectly ordered crystals, without zero-point energy, spin–orbit coupling, a Hubbard U or long-range dispersion forces."}, "structure": {"cell": {"a": 3.214, "c": 6.795}, "sites": [["Ti", "1a", 0, 0, 0], ["Cl", "2d", "1/3", "2/3", 0.2342]], "relaxed_in": "PBEsol", "starting_structure": "a calculated one from the Materials Project", "before_relaxation": {"space_group": "P-3m1", "cell": {"a": 3.527, "c": 6.824}, "sites": [["Ti", "1a", 0, 0, 0], ["Cl", "2d", "1/3", "2/3", 0.2195]]}}, "values": {"volume_Å3_per_atom": 20.26, "density_g_per_cm3": 3.25, "formation_energy_eV_per_atom": -1.558, "band_gap_eV": 0.0, "magnetic_order": "none"}, "measured": ["Measured at an unlisted temperature: a = 3.561 Å and c = 5.875 Å (Wyckoff, Crystal Structures, volume 1, 1963; COD 9009121). The relaxed volume is 5.8% smaller. Only the cell is compared, since that entry's coordinates are uncertain."], "notes_on_the_results": {"notes": ["Relaxed TiCl₂: space group P-3m1, 3 atoms in the primitive cell, 20.26 Å³ per atom, 3.25 g/cm³", "Neighbours: Ti has 6 Cl at 2.44 Å and 6 Ti at 3.21 Å [TiCl₆ octahedron, angles 82 to 98°]. Cl has 3 Ti at 2.44 Å.", "The strongest bonds, judged by their lengths, form layers, and the shortest contact between those is Cl–Cl at 4.06 Å.", "DFT ends in this structure both from the starting structure and from a learned potential's guess.", "Formation energy: −1.558 eV per atom, from ω-Ti (space group P6/mmm; PBEsol puts this form 14 meV per atom lower than hcp Ti) and Cl₂ molecules.", "Magnetism: no moments. No lower state came from starting with parallel or opposed spins.", "Band gap (PBEsol): none, so it is a metal. The density of states at the Fermi level, averaged over about 0.1 eV, is 0.69 per eV per atom."]}, "run_times": {"this_calculation": ["PBEsol single point, 12 runs: from 3 s (3 atoms, 405 k-points, light settings) to 7 s (6 atoms, 288 k-points, spin-polarised, light settings) on 4 vCPUs, summing to 54 s.", "PBEsol relaxation, 5 runs (3 atoms): from 9 s (243 k-points, spin-polarised, 7 steps) to 16 s (864 k-points, 8 steps) on 4 vCPUs, summing to 63 s.", "PBEsol relaxation (3 atoms, 4,320 k-points, 7 steps): 8 s on 16 vCPUs (AMD EPYC).", "PBEsol single point with band energies (3 atoms, 864 k-points, bands at 406 k-points): 4 s on 4 vCPUs (AMD EPYC).", "Together these used 10 vCPU-minutes."]}}